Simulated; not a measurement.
{"formula": "MnGaAlSe4", "space_group": "I-4", "property": "dielectric response", "method": {"name": "r²SCAN+rVV10 finite displacements for the vibrations and the Born charges, by forces and Berry phases, and HSE06 perturbation theory for the electronic permittivity, at 0 K, in its magnetic order and averaged over that order's domains", "program": "dft", "known_error": "In our tests of this method on magnetic insulators in which HSE06 gave a value, most of them with a U, the electronic permittivity was typically 5% from the measured one (12 crystals, whose mean errors reached 10%), and the static one typically 7% (15, many measured at room temperature, whose mean errors reached 21%)."}, "notes": ["Perturbation theory here doesn't take r²SCAN with spin, so the electronic permittivity is HSE06's, on the same structure.", "The indices and the reflectance, at normal incidence, hold well below the gap and above the vibrations, and the polarisability is by Clausius and Mossotti's relation. A single permittivity is a mean over directions, and the single index and the reflectance follow from the mean electronic permittivity. The principal indices are listed lowest first, and the birefringence is their spread.", "Tensors have x along a and y in the plane of a and b, and a Born tensor is that of the atom at its site's listed position, with a row for each direction of the field.", "The listed frequencies are harmonic, at Γ and transverse, with each degenerate set given once. Stability away from Γ wasn't calculated.", "The static permittivity is for a cell that keeps its shape, so it leaves out any part from a piezoelectric strain.", "The remaining notes are on the crystal's structure and ground state.", "Without a U, the gap in r²SCAN+rVV10 of a compound with moments on an open d shell can be several times too narrow.", "r²SCAN+rVV10 can choose the wrong magnetic order, or give one to a crystal that really has none."], "structure": {"cell": {"a": 5.662, "c": 10.784}, "sites": [["Mn", "2a", 0, 0, 0], ["Ga", "2c", 0, 0.5, 0.25], ["Al", "2b", 0, 0, 0.5], ["Se", "8g", 0.2323, 0.2468, 0.6332]], "relaxed_in": "r²SCAN+rVV10", "starting_structure": "a calculated one from the Open Quantum Materials Database"}, "values": {"static_permittivity": 8.32, "electronic_permittivity": 5.75, "ionic_permittivity": 2.57, "refractive_index": 2.4, "principal_refractive_indices": [2.389, 2.389, 2.417], "birefringence": 0.027, "reflectance_below_the_gap": 0.169, "electronic_polarisability_Å3_per_formula_unit": 25.3, "static_permittivity_tensor": [[8.03, 0, 0], [0, 8.03, 0], [0, 0, 8.92]], "electronic_permittivity_tensor": [[5.71, 0, 0], [0, 5.71, 0], [0, 0, 5.84]], "born_charges_e": [{"site": "Mn", "mean": 1.88, "tensor": [[1.99, -0.35, 0], [0.35, 1.99, 0], [0, 0, 1.66]]}, {"site": "Ga", "mean": 2.62, "tensor": [[2.43, -0.1, 0], [0.1, 2.43, 0], [0, 0, 2.99]]}, {"site": "Al", "mean": 2.53, "tensor": [[2.56, 0.64, 0], [-0.64, 2.56, 0], [0, 0, 2.47]]}, {"site": "Se", "mean": -1.76, "tensor": [[-1.85, -0.42, -0.5], [-0.33, -1.64, 0.39], [-0.44, 0.27, -1.78]]}], "infrared_active_frequencies_cm-1": [76, 102, 114, 118, 217, 224, 231, 246, 346, 364], "permittivity_that_each_adds": [0.09, 0.03, 0.01, 0.32, 0.51, 0.46, 0.02, 0.42, 0.52, 0.19], "other_optical_frequencies_cm-1": [134, 182, 207], "highest_polar_longitudinal_frequency_cm-1": 385}, "ground_state": {"method": "r²SCAN+rVV10", "program": "dft", "energy_above_hull_meV_per_atom": 1, "magnetic_order": "antiferromagnetic"}, "notes_on_the_results": {"notes": ["Of the 2.57 that the ions add to the mean permittivity, 0.52 comes from the vibration at 346 cm⁻¹ (kinetic energy 82% Al and 17% Se), 0.51 from that at 217 cm⁻¹ (62% Mn and 36% Se) and 0.46 from that at 224 cm⁻¹ (56% Se and 41% Ga). The lowest vibration that adds 0.1 or more is at 118 cm⁻¹ (66% Se and 27% Ga), and adds 0.32. The polar vibrations' mean frequency, weighted by what each adds and taken over inverse squares, is 204 cm⁻¹. That leaves out those under 102 cm⁻¹, which together add only 0.09.", "The lowest optical vibration's kinetic energy is 69% Se and 22% Mn, and the highest one's 83% Al and 15% Se.", "For comparison, the crystal was relaxed again and calculated wholly in PBEsol, with a U of 3.9 eV on Mn, without dispersion forces. Its volume there is 0.3% larger. Its gap on the k-mesh is then 2.06 eV. That gives a mean electronic permittivity of 6.67 and a static one of 9.31, with the lowest vibration at 72 cm⁻¹. That relaxation, and any run in PBEsol with phonons or Berry phases, count in this record's times, but not in its values."]}, "run_times": {"this_property": ["r²SCAN+rVV10 finite-difference Γ-point phonons with their ground state (14 atoms, 60 k-points, spin-polarised): 29 min on 16 vCPUs (Intel Xeon).", "r²SCAN+rVV10 single point with Berry-phase polarisation, 43 runs (14 atoms, 75 k-points, spin-polarised): 18 to 77 s each on 16 vCPUs, summing to 29 min.", "HSE06 single point (14 atoms, 18 k-points, spin-polarised): 84 s on 16 vCPUs (Intel Xeon).", "HSE06 DFPT permittivity and Born charges with their ground state (14 atoms, 18 k-points, further k-points of its own for the field's response, spin-polarised): 22 min on 32 vCPUs (Intel Xeon).", "PBEsol+U single point (14 atoms, 32 k-points, spin-polarised): 26 s on 4 vCPUs (AMD EPYC).", "PBEsol+U single point (14 atoms, 126 k-points, spin-polarised): 30 s on 16 vCPUs (AMD EPYC).", "PBEsol+U relaxation (14 atoms, 32 k-points, spin-polarised, 5 steps): 26 s on 16 vCPUs (AMD EPYC).", "PBEsol+U single point with band energies, 2 runs (14 atoms, 126 k-points, spin-polarised): 26 s (bands at 15 k-points) and 52 s (bands at 115 k-points) on 16 vCPUs (AMD EPYC).", "PBEsol+U DFPT Γ-point phonons, permittivity and Born charges with their ground state (14 atoms, 60 k-points, further k-points of its own for the field's response, spin-polarised): 6.7 min on 16 vCPUs (Intel Xeon).", "Together these used 30 vCPU-hours."]}}